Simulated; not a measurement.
{"series": "Ions by the loss of NMe2 from HfClₙ(NMe2), in the gas", "what_changes": "the number of Cl ligands, n", "about": "These values are gathered from the members' own records, and the series may have further members that aren't given here. A pair of members is compared in the methods that have both. The methods disagree on it if two put it in opposite orders, each by more than any stated margin, and it's otherwise too close to tell if one is within that margin. Signs are counted likewise. A percentage is null where the mean size is within the margin. Agreement between methods doesn't show that they're right.", "quantities": [{"quantity": "the threshold at 0 K of dissociative attachment, with the electron on what is lost, in eV", "methods_and_checks": ["A threshold is the least energy that an electron has to bring for the parts at rest, with no barrier or resonance calculated, and a negative one means that the step gives out energy. Single points in PySCF, in a triple-zeta basis with diffuse functions (quadruple zeta for CCSD(T)), on ωB97X-D3(BJ) structures, with a shared spin–orbit shift and, unless the value is vertical, zero-point energy. A member may never have been made. Each ion has the lowest form that any start reached. Other isomers weren't searched for, and may lie lower. Thresholds of attachment aren't checked against measurements."], "members": [{"member": "e⁻ + Hf(NMe2) → Hf + NMe2⁻", "note": "One determinant may give only part of the spin–orbit lowering of the free Hf, so thresholds that produce it may be too high.", "ωB97M-V": 3.4, "PBE0-D3(BJ)": 3.48, "r²SCAN-D4": 3.44, "B2GP-PLYP-D3(BJ)": 3.57, "CCSD(T)": 3.51}, {"member": "e⁻ + HfCl(NMe2) → HfCl + NMe2⁻", "note": "In the reference determinant of B2GP-PLYP-D3(BJ), HfCl is a mixture of spins (⟨S²⟩ is 0.90, against 0.75 for a pure doublet), which makes B2GP-PLYP-D3(BJ) less sure.", "ωB97M-V": 3.57, "PBE0-D3(BJ)": 3.6, "r²SCAN-D4": 3.67, "B2GP-PLYP-D3(BJ)": 3.78, "CCSD(T)": 3.67}, {"member": "e⁻ + HfCl2(NMe2) → HfCl2 + NMe2⁻", "note": "In the reference determinant of CCSD(T), HfCl2 is a mixture of spins (⟨S²⟩ is 0.51, against 0.00 for a pure singlet), which makes CCSD(T) and B2GP-PLYP-D3(BJ) less sure.", "ωB97M-V": 3.47, "PBE0-D3(BJ)": 3.7, "r²SCAN-D4": 3.75, "B2GP-PLYP-D3(BJ)": 3.75, "CCSD(T)": 3.59}, {"member": "e⁻ + HfCl3(NMe2) → HfCl3 + NMe2⁻", "ωB97M-V": 3.74, "PBE0-D3(BJ)": 3.7, "r²SCAN-D4": 3.62, "B2GP-PLYP-D3(BJ)": 3.87, "CCSD(T)": 3.76}], "agreement": {"margin": 0.05, "all methods": {"on_each_member's_sign": {"agree": 4, "disagree": 0}, "on_each_pair's_order": {"agree": 3, "disagree": 2, "too_close_to_tell": 1}}, "PBE0-D3(BJ) against ωB97M-V": {"on_each_member's_sign": {"agree": 4, "disagree": 0}, "on_each_pair's_order": {"agree": 4, "disagree": 1, "too_close_to_tell": 1}, "mean_difference": 0.075, "mean_absolute_difference_as_percent_of_the_mean_size": 2.7, "mean_absolute_difference_in_changes_between_members_as_percent_of_their_mean_size": 76.8}, "r²SCAN-D4 against ωB97M-V": {"on_each_member's_sign": {"agree": 4, "disagree": 0}, "on_each_pair's_order": {"agree": 3, "disagree": 2, "too_close_to_tell": 1}, "mean_difference": 0.075, "mean_absolute_difference_as_percent_of_the_mean_size": 3.8, "mean_absolute_difference_in_changes_between_members_as_percent_of_their_mean_size": 112.5}, "B2GP-PLYP-D3(BJ) against ωB97M-V": {"on_each_member's_sign": {"agree": 4, "disagree": 0}, "on_each_pair's_order": {"agree": 5, "disagree": 0, "too_close_to_tell": 1}, "mean_difference": 0.197, "mean_absolute_difference_as_percent_of_the_mean_size": 5.6, "mean_absolute_difference_in_changes_between_members_as_percent_of_their_mean_size": 43.7}, "CCSD(T) against ωB97M-V": {"on_each_member's_sign": {"agree": 4, "disagree": 0}, "on_each_pair's_order": {"agree": 6, "disagree": 0}, "mean_difference": 0.0875, "mean_absolute_difference_as_percent_of_the_mean_size": 2.5, "mean_absolute_difference_in_changes_between_members_as_percent_of_their_mean_size": 27.7}}}, {"quantity": "the threshold at 0 K of dissociative ionisation, in eV", "methods_and_checks": ["A threshold is the least energy that an electron has to bring for the parts at rest, with no barrier or resonance calculated, and a negative one means that the step gives out energy. Single points in PySCF, in a triple-zeta basis with diffuse functions (quadruple zeta for CCSD(T)), on ωB97X-D3(BJ) structures, with a shared spin–orbit shift and, unless the value is vertical, zero-point energy. A member may never have been made. Each ion has the lowest form that any start reached. Other isomers weren't searched for, and may lie lower. The check that follows covers only the members that are marked as within it. On 16 measured thresholds of dissociative ionisation (of halomethanes, three hydrides and three carbonyls), ωB97M-V is off by a mean of 0.25 eV (2.1%), which passes the limit of 3% that was set beforehand, as do its trends."], "members": [{"member": "e⁻ + Hf(NMe2) → Hf⁺ + NMe2 + 2 e⁻", "note": "In ωB97M-V, Hf⁺ is a mixture of spins (⟨S²⟩ is 0.91, against 0.75 for a pure doublet), and no energy is corrected for that. One determinant may give only part of the spin–orbit lowering of the free Hf⁺, so thresholds that produce it may be too high.", "ωB97M-V": 10.33, "PBE0-D3(BJ)": 10.45, "r²SCAN-D4": 10.39, "B2GP-PLYP-D3(BJ)": 10.53, "CCSD(T)": 10.45}, {"member": "e⁻ + HfCl(NMe2) → HfCl⁺ + NMe2 + 2 e⁻", "note": "In ωB97M-V, HfCl⁺ is a mixture of spins (⟨S²⟩ is 0.39, against 0.00 for a pure singlet), and no energy is corrected for that.", "ωB97M-V": 11.02, "PBE0-D3(BJ)": 10.92, "r²SCAN-D4": 10.9, "B2GP-PLYP-D3(BJ)": 11.22, "CCSD(T)": 11.26}, {"member": "e⁻ + HfCl2(NMe2) → HfCl2⁺ + NMe2 + 2 e⁻", "ωB97M-V": 11.6, "PBE0-D3(BJ)": 11.51, "r²SCAN-D4": 11.5, "B2GP-PLYP-D3(BJ)": 11.68, "CCSD(T)": 11.72}, {"member": "e⁻ + HfCl3(NMe2) → HfCl3⁺ + NMe2 + 2 e⁻", "ωB97M-V": 11.99, "PBE0-D3(BJ)": 11.85, "r²SCAN-D4": 11.8, "B2GP-PLYP-D3(BJ)": 12.09, "CCSD(T)": 12.08}], "agreement": {"margin": 0.05, "all methods": {"on_each_member's_sign": {"agree": 4, "disagree": 0}, "on_each_pair's_order": {"agree": 6, "disagree": 0}}, "PBE0-D3(BJ) against ωB97M-V": {"on_each_member's_sign": {"agree": 4, "disagree": 0}, "on_each_pair's_order": {"agree": 6, "disagree": 0}, "mean_difference": -0.0525, "mean_absolute_difference_as_percent_of_the_mean_size": 1.0, "mean_absolute_difference_in_changes_between_members_as_percent_of_their_mean_size": 14.2}, "r²SCAN-D4 against ωB97M-V": {"on_each_member's_sign": {"agree": 4, "disagree": 0}, "on_each_pair's_order": {"agree": 6, "disagree": 0}, "mean_difference": -0.0875, "mean_absolute_difference_as_percent_of_the_mean_size": 1.0, "mean_absolute_difference_in_changes_between_members_as_percent_of_their_mean_size": 13.8}, "B2GP-PLYP-D3(BJ) against ωB97M-V": {"on_each_member's_sign": {"agree": 4, "disagree": 0}, "on_each_pair's_order": {"agree": 6, "disagree": 0}, "mean_difference": 0.145, "mean_absolute_difference_as_percent_of_the_mean_size": 1.3, "mean_absolute_difference_in_changes_between_members_as_percent_of_their_mean_size": 8.3}, "CCSD(T) against ωB97M-V": {"on_each_member's_sign": {"agree": 4, "disagree": 0}, "on_each_pair's_order": {"agree": 6, "disagree": 0}, "mean_difference": 0.143, "mean_absolute_difference_as_percent_of_the_mean_size": 1.3, "mean_absolute_difference_in_changes_between_members_as_percent_of_their_mean_size": 8.1}}}, {"quantity": "the threshold at 0 K of dissociative attachment, with the electron on what remains, in eV", "methods_and_checks": ["A threshold is the least energy that an electron has to bring for the parts at rest, with no barrier or resonance calculated, and a negative one means that the step gives out energy. Single points in PySCF, in a triple-zeta basis with diffuse functions (quadruple zeta for CCSD(T)), on ωB97X-D3(BJ) structures, with a shared spin–orbit shift and, unless the value is vertical, zero-point energy. A member may never have been made. Each ion has the lowest form that any start reached. Other isomers weren't searched for, and may lie lower. Thresholds of attachment aren't checked against measurements."], "members": [{"member": "e⁻ + HfCl(NMe2) → HfCl⁻ + NMe2", "ωB97M-V": 3.71, "PBE0-D3(BJ)": 3.49, "r²SCAN-D4": 3.47, "B2GP-PLYP-D3(BJ)": 3.88, "CCSD(T)": 3.8}, {"member": "e⁻ + HfCl2(NMe2) → HfCl2⁻ + NMe2", "ωB97M-V": 2.68, "PBE0-D3(BJ)": 2.82, "r²SCAN-D4": 2.92, "B2GP-PLYP-D3(BJ)": 2.86, "CCSD(T)": 2.76}, {"member": "e⁻ + HfCl3(NMe2) → HfCl3⁻ + NMe2", "ωB97M-V": 2.87, "PBE0-D3(BJ)": 2.9, "r²SCAN-D4": 2.92, "B2GP-PLYP-D3(BJ)": 3.0, "CCSD(T)": 2.83}], "agreement": {"margin": 0.05, "all methods": {"on_each_member's_sign": {"agree": 3, "disagree": 0}, "on_each_pair's_order": {"agree": 2, "disagree": 0, "too_close_to_tell": 1}}, "PBE0-D3(BJ) against ωB97M-V": {"on_each_member's_sign": {"agree": 3, "disagree": 0}, "on_each_pair's_order": {"agree": 3, "disagree": 0}, "mean_difference": -0.0167, "mean_absolute_difference_as_percent_of_the_mean_size": 4.2, "mean_absolute_difference_in_changes_between_members_as_percent_of_their_mean_size": 35.0}, "r²SCAN-D4 against ωB97M-V": {"on_each_member's_sign": {"agree": 3, "disagree": 0}, "on_each_pair's_order": {"agree": 2, "disagree": 0, "too_close_to_tell": 1}, "mean_difference": 0.0167, "mean_absolute_difference_as_percent_of_the_mean_size": 5.7, "mean_absolute_difference_in_changes_between_members_as_percent_of_their_mean_size": 46.6}, "B2GP-PLYP-D3(BJ) against ωB97M-V": {"on_each_member's_sign": {"agree": 3, "disagree": 0}, "on_each_pair's_order": {"agree": 3, "disagree": 0}, "mean_difference": 0.16, "mean_absolute_difference_as_percent_of_the_mean_size": 5.2, "mean_absolute_difference_in_changes_between_members_as_percent_of_their_mean_size": 4.9}, "CCSD(T) against ωB97M-V": {"on_each_member's_sign": {"agree": 3, "disagree": 0}, "on_each_pair's_order": {"agree": 3, "disagree": 0}, "mean_difference": 0.0433, "mean_absolute_difference_as_percent_of_the_mean_size": 2.3, "mean_absolute_difference_in_changes_between_members_as_percent_of_their_mean_size": 12.6}}}]}